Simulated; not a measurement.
{"formula": "CsCuZrS3", "space_group": "Cmcm", "property": "relaxed structure and ground state", "method": {"name": "SCAN", "program": "VASP 6.6.1", "in_general": "The crystal is relaxed with density functional theory in VASP, a plane-wave PAW code, using SCAN, a meta-GGA functional, with spin. DFT starts from a learned potential's guess (PET-MAD or PET-OMat) where that lies near the starting structure, and from the starting structure too where the guess goes far. A few collinear magnetic orders are tried wherever a moment survives, and the relaxation keeps the starting symmetry unless such an order lowers it. All this is at 0 K, for perfectly ordered crystals, without zero-point energy, spin–orbit coupling, a Hubbard U or long-range dispersion forces. VASP gives the energies, forces and stresses, and our own optimiser moves the atoms and the cell, with the stress corrected for the finite cutoff."}, "values": {"volume_Å3_per_atom": 23.97, "density_g_per_cm3": 4.43, "formation_energy_eV_per_atom": -1.509, "band_gap_eV": 0.87, "least_direct_gap_eV": 0.87, "magnetic_order": "none"}, "structure": {"cell": {"a": 3.78, "b": 15.486, "c": 9.831}, "sites": [["Cs", "4c", 0, 0.2579, 0.25], ["Cu", "4c", 0, 0.5331, 0.25], ["Zr", "4a", 0, 0, 0], ["S", "4c", 0, 0.9455, 0.25], ["S", "8f", 0, 0.39, 0.5529]], "relaxed_in": "SCAN", "starting_structure": "a calculated one from the Alexandria database", "before_relaxation": {"space_group": "Cmcm", "cell": {"a": 3.808, "b": 15.649, "c": 9.885}, "sites": [["Cs", "4c", 0, 0.2571, 0.25], ["Cu", "4c", 0, 0.532, 0.25], ["Zr", "4a", 0, 0, 0], ["S", "4c", 0, 0.9441, 0.25], ["S", "8f", 0, 0.3905, 0.5526]]}}, "notes_on_the_results": {"notes": ["Relaxed CsCuZrS₃: space group Cmcm, 12 atoms in the primitive cell, 23.97 Å³ per atom, 4.43 g/cm³", "Neighbours: Cs has 8 S (2 at 3.47, 4 at 3.55 and 2 at 3.61 Å). Cu has 4 S (2 at 2.27 and 2 at 2.33 Å) and 4 Zr at 3.14 Å [CuS₄ tetrahedron, angles 108 to 117°]. Zr has 6 S at 2.60 Å and 4 Cu at 3.14 Å [ZrS₆ octahedron, angles 87 to 93°]. S1 has 2 Cu at 2.33 Å (109° apart), 2 Zr at 2.60 Å and 2 Cs at 3.47 Å. S2 has 1 Cu at 2.27 Å, 2 Zr at 2.60 Å and 3 Cs (2 at 3.55 and 1 at 3.61 Å). The shortest Cs–Cs distance is 3.78 Å, Cu–Cu 3.78 Å, Zr–Zr 3.78 Å and Cs–Cu 3.96 Å.", "Formation energy: −1.509 eV per atom, from bcc Cs (space group Im-3m), fcc Cu (space group Fm-3m), ω-Zr (space group P6/mmm; SCAN puts this form 15 meV per atom lower than hcp Zr) and orthorhombic S₈ (space group Fddd).", "Magnetism: no moments survive from a start with parallel spins.", "Band gap (SCAN): 0.87 eV, direct, at Γ."]}, "run_times": {"this_calculation": ["The learned potential PET-MAD, first guess at the structure, which DFT may not use (12 atoms): 10 s on 4 vCPUs (Intel Xeon).", "VASP, SCAN single point (12 atoms, 20 k-points, spin-polarised, light settings): 6.2 min on 4 vCPUs (AMD EPYC).", "VASP, SCAN single point (12 atoms, 80 k-points): 3.2 min on 16 vCPUs (AMD EPYC).", "The learned potential PET-OMat, finite-difference Hessian to precondition DFT's relaxation (12 atoms): 10 s on 4 vCPUs (AMD EPYC).", "VASP, SCAN relaxation (12 atoms, 48 k-points, 3 steps): 7.3 min on 16 vCPUs (AMD EPYC).", "VASP, SCAN single point with band energies (12 atoms, 80 k-points, bands at 122 k-points): 13 min on 16 vCPUs (AMD EPYC).", "Together these used 6.6 vCPU-hours."]}}